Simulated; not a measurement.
{"formula": "Li3NbO4", "space_group": "I-43m", "property": "point defect", "of": {"defect": "interstitial Li"}, "method": {"name": "HSE06 supercell at one k-point, with the atoms relaxed from where r²SCAN left them after a search in PBEsol, and corrected for its size, with r²SCAN's changes of energy in a larger supercell of 256 atoms", "program": "VASP 6.6.1, with our DFT code for the band gap and the permittivities, and pydefect 0.10.1 for the correction", "known_error": "This sort of defect wasn't checked systematically, but donors' levels deeper than 0.1 eV were 0.3 eV from measured ones on average, and anion vacancies' 0.5 eV; those tests had no larger supercell and no relaxation in the hybrid."}, "notes": ["A charge more negative than 0 would be unusual for this defect, and isn't counted.", "Only its likeliest places were calculated, so a lower one may have been missed. Only the nearest neighbours are listed, so longer bonds may be left out.", "In such a compound of Nb, HSE06's gap may be too wide as well as too narrow, and the levels' depths err with it.", "The remaining notes are on the crystal's structure and ground state.", "In a wide-gap oxide of Ti, V, Nb, Ta, Mo or W, the gap in r²SCAN is typically 0 to 15% below the measured edge of absorption, by our tests."], "caution": "Some of these results are doubtful; see the notes after them.", "values": {"host_band_gap_eV": 5.64, "stable_charges": [1, 0], "further_charges_may_be_stable": true, "transition_levels": [{"charges": "+1/0", "above_valence_band_eV": 4.9, "below_conduction_band_eV": 0.74}], "capture_of_a_carrier": {"charge_before": 0, "captures": "hole", "zero_phonon_line_eV": 4.9, "relaxation_energy_eV": 1.14, "mean_phonon_energy_meV": 75, "huang_rhys_factor": 15.2, "classical_barrier_to_nonradiative_capture_eV": 3.09, "emission_peak_if_radiative_eV": 3.76, "emission_width_at_300_K_eV": 0.73}}, "structure": {"cell": {"a": 8.397}, "sites": [["Li", "24g", 0.1211, 0.1211, 0.3937], ["Nb", "8c", 0.3594, 0.3594, 0.3594], ["O", "8c", 0.1134, 0.1134, 0.1134], ["O", "24g", 0.123, 0.123, 0.6372]], "relaxed_in": "r²SCAN", "starting_structure": "a measured one from the Crystallography Open Database"}, "ground_state": {"method": "r²SCAN", "program": "our DFT code", "energy_above_hull_meV_per_atom": 0, "magnetic_order": "none"}, "notes_on_the_results": {"notes": ["Charges from +1 to −1 were calculated, in a supercell of 128 atoms whose images lie 11.9 Å apart. There, at one mean-value k-point, away from Γ, VASP relaxed 18 defect structures with PBEsol, and then, with r²SCAN, the best at each charge that the defect held. A relaxation stops, often at its first step in the second functional, once it is predicted to gain under 4 meV more in the first or 8 meV in the second, and that gain is counted. One that runs out of steps may have up to 50 meV left. The size correction (after Kumagai and Oba) uses a static permittivity of 17.3.", "VASP then relaxed the perfect cell and four of the defect's structures in HSE06, on the same lattice. The perfect cell's atoms moved by up to 0.02 Å, which gained 0.21 eV, and the defect's structures were given the same moves beforehand. The valence-band top is the perfect cell's highest level, moved by r²SCAN's step from its k-point to the true top. The gap of 5.64 eV is HSE06's by our DFT code on r²SCAN's structure, plus the 0.13 eV by which relaxing widened it at the cell's k-point.", "With r²SCAN, VASP also relaxed the states that are stable or nearly so in a larger supercell, of 256 atoms whose images lie 14.5 Å apart, and corrected them likewise. That changed their energies by −0.02 eV at +1, −0.03 eV at 0 and +0.07 eV at −1. HSE06 wasn't run in that cell, and its energies at those charges are given the same changes.", "As the Fermi level rises through the gap, the defect's charge seems to go from +1 to 0, then −1. (+1/0) lies 4.90 eV above the valence-band top and 0.74 eV below the conduction-band bottom. (0/−1) isn't settled, and came out 5.18 eV above the valence-band top and 0.46 eV below the conduction-band bottom.", "Counting from the valence-band top, the study from r²SCAN's energies, in HSE06's gap of 5.51 eV on r²SCAN's structure, has (+1/0) at 4.58 eV. That study's energy at a charge of 0 isn't plain r²SCAN's, whose self-interaction tends to spread a carrier. The trapped electron's energy is taken from its orbital, as calculated in the same structure without that carrier.", "At a charge of +1, it has 4 O at 1.85 Å and 4 Li at 2.13 Å. At a charge of 0, with one unpaired electron and 62% of the atoms' spin on one Nb, it has 4 O at 1.83 to 1.87 Å and 4 Li at 2.12 Å. At a charge of −1, it has 4 O at 1.76 to 1.88 Å and 3 Li at 2.09 to 2.13 Å.", "The defect's own relaxation in HSE06 gained 0.00 eV at +1, 0.01 eV at 0 and 0.03 eV at −1. With self-interaction taken out, the study in r²SCAN traps an electron 0.94 eV from the conduction-band bottom, at a charge of 0. Methods can differ by half an eV or more on such a carrier, even on one structure.", "At a charge of 0 the defect can capture a hole from the valence-band top, which frees 4.90 eV. The atoms then move, by 2.1 amu^½ Å in mass-weighted distance, and give 1.14 eV to phonons, so the emission peaks at 3.76 eV. Of that relaxation, 0.30 eV is the correction for the cell's size, mostly for the ions' polarisation beyond it. The motion and its forces are only those within the cell. By the forces that set off that motion, the phonons' mean energy is 75 meV, and so the Huang–Rhys factor is 15. That makes the band 0.69 eV wide at half its height in the cold, and 0.73 eV at 300 K. The two states' parabolas cross 3.1 eV up, which is the classical barrier to capture without light. Any error in HSE06's gap passes into these energies. Stiff modes rule the phonons' mean energy, so the Huang–Rhys factor is a lower bound. In our one test, HSE06 put the emission of C in GaN 0.6 eV too low.", "At a charge of −1 the defect has more electrons than its kind usually holds. The extra electrons may be trapped on the host's atoms beside it, and no run shows whether they would be lower if trapped far away.", "No starting structure put a second electron into the first one's distortion, so a state with two may lie lower than any here, which would deepen its level or add one."]}, "run_times": {"this_property": ["Our DFT code, r²SCAN single point (32 atoms, 32 k-points): 11 s on 4 vCPUs (AMD EPYC).", "Our DFT code, HSE06 single point with band energies (32 atoms, 3×3×3 k-mesh, bands at 3 k-points): 59 s on 16 vCPUs (AMD EPYC).", "Our DFT code, r²SCAN single point with band energies (32 atoms, 4×4×4 k-mesh, bands at 4 k-points): 7 s on 4 vCPUs (AMD EPYC).", "Our DFT code, r²SCAN DFPT Γ-point phonons, permittivity and Born charges with their ground state (32 atoms, 32 k-points, further k-points of its own for the field's response): 29 s on 16 vCPUs (AMD EPYC).", "pydefect, finite-size charge corrections, 28 runs: 2 to 5 s each on 4 vCPUs (AMD EPYC), summing to 68 s.", "Its runs, timed or not, include those on the perfect crystal, and the semilocal search for the defect's structures."]}}